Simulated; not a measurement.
{"formula": "YZn3Mn4O12", "space_group": "Im-3", "property": "relaxed structure and formation energy", "method": {"name": "r²SCAN+U (U = 1.7 eV on Mn)", "program": "dft", "known_error": "On oxides and halides with a U in our tests, it missed measured formation enthalpies by 0.03 eV per atom and volumes by 1% on average. Its competing phases and elements may have used any of our builds. Put on one zero, their energies agreed within 0.13 meV per atom in nine of ten, but about one magnetic run in fifty ended in another state."}, "notes": ["A learned potential took the relaxation's first steps, and DFT finished it. No distortion of lower symmetry was looked for, except any that an order of spins or orbitals brings, so the crystal may be unstable against one.", "The hull is built from a list of measured and predicted phases of these elements, in the same method. Most of those were relaxed by a learned potential and then loosely by DFT, which in a few left the potential's cell as it was.", "The energies of the metals with a U, and of O₂, F₂ and Cl₂, each have a shift that is fitted to measured formation enthalpies.", "The states at the Fermi level are averaged over about 0.1 eV.", "The formation energy is relative to hcp Y (ferromagnetic in r²SCAN, unlike the real metal; the moments lower that metal by about 40 meV per Y atom), hcp Zn, Mn's fitted energy and O₂'s fitted energy.", "Our list of phases has no other structure of this formula, so none was compared.", "r²SCAN+U can choose the wrong magnetic order, or give one to a crystal that really has none."], "caution": "Some of these results are doubtful; see the notes after them.", "values": {"formation_energy_eV_per_atom": -2.071, "energy_above_hull_meV_per_atom": 89, "band_gap_eV": 0.0, "states_at_fermi_level_per_eV_per_atom": 0.1, "unenhanced_sommerfeld_coefficient_mJ_per_K2_per_mol_of_atoms": 0.24, "density_g_per_cm3": 5.92, "volume_Å3_per_atom": 9.78, "magnetic_order": "ferromagnetic", "kind_of_order_is_decided_in_this_method": true, "net_moment_μB_per_formula_unit": 13.0, "dimensions_of_bonding": 3, "is_polar": false, "nearest_neighbours_Å": {"Mn–O": 1.92, "Zn–O": 2.01, "Y–O": 2.54}, "neighbours": {"Y": "12 O at 2.54 Å [YO₁₂ icosahedron]", "Zn": "8 O (4 at 2.01 and 4 at 2.76 Å) [ZnO₄ square, angles 84 to 96°; 4 more O at 3.17 Å]", "Mn": "6 O at 1.92 Å [MnO₆ octahedron]", "O": "2 Mn at 1.92 Å, 2 Zn at 2.01 and 2.76 Å and 1 Y at 2.54 Å"}, "shortest_distances_of_other_pairs_Å": {"Y–Mn": 3.17, "Zn–Mn": 3.17, "Y–Zn": 3.66, "Zn–Zn": 3.66, "Mn–Mn": 3.66}, "lowest_mixture_of_other_formulas": [{"formula": "Zn2MnO4", "space_group": "P4_322", "share_of_atoms": 0.438, "formation_energy_eV_per_atom": -1.81, "structure_is_by_analogy": true}, {"formula": "YMn2O5", "space_group": "Pbam", "share_of_atoms": 0.4, "formation_energy_eV_per_atom": -2.673, "structure_is_from": "the Materials Project"}, {"formula": "Zn2Mn3O8", "space_group": "Pmn2_1", "share_of_atoms": 0.163, "formation_energy_eV_per_atom": -1.84, "structure_is_by_analogy": true}], "energy_above_that_mixture_meV_per_atom": 89}, "structure": {"cell": {"a": 7.313}, "sites": [["Y", "2a", 0, 0, 0], ["Zn", "6b", 0, 0.5, 0.5], ["Mn", "8c", 0.25, 0.25, 0.25], ["O", "24g", 0, 0.183, 0.2951]], "relaxed_in": "r²SCAN+U (U = 1.7 eV on Mn)", "before_relaxation": {"source": "a calculated one from the Open Quantum Materials Database", "space_group": "Im-3", "cell": {"a": 7.342}, "sites": [["Y", "2a", 0, 0, 0], ["Zn", "6b", 0, 0.5, 0.5], ["Mn", "8c", 0.25, 0.25, 0.25], ["O", "24g", 0, 0.1815, 0.2948]]}}, "notes_on_the_results": {"notes": ["Through its 12 O, Y shares faces with 8 Mn, edges with 6 Zn, and corners with 12 Zn. Through its 8 O, Zn shares edges with 2 Y, 4 Zn and 8 Mn, and corners with 4 Y. Through its 6 O, Mn shares faces with 2 Y, edges with 6 Zn, and corners with 6 Mn (Mn–O–Mn 144°).", "Occupations of the d shells' natural orbitals, out of 1 for each spin, with U = 1.7 eV on Mn: Mn, majority 0.99 × 3, 0.57 × 2 and minority 0.27 × 2, 0.12, 0.11 × 2.", "The electrons with a U may settle in several states, and this is the lowest that a search found in this cell.", "The crystal comes out as a metal with its U, which suits insulators: a U favours moments, and an order of charges or orbitals that would open a gap can be missed."]}, "run_times": {"relaxation_and_ground_state": ["The learned potential PET-OMat, first guess at the structure, which DFT may not use (20 atoms): 12 s on 4 vCPUs (AMD EPYC).", "r²SCAN+U single point, 16 runs (20 atoms): from 9 s (3×3×3 k-mesh, spin-polarised, light settings) to 42 s (4×4×4 k-mesh, spin-polarised) on 4 vCPUs (Intel Xeon), summing to 6.0 min.", "r²SCAN+U single point, 8 runs (spin-polarised): from 10 s (20 atoms, 5×5×5 k-mesh, light settings) to 2.1 min (40 atoms, 240 k-points) on 16 vCPUs, summing to 6.6 min.", "r²SCAN+U search for the lowest filling of the orbitals, 2 runs (20 atoms, 3×3×3 k-mesh, spin-polarised, light settings): 16 to 17 s each on 4 vCPUs (Intel Xeon).", "r²SCAN+U relaxation, 6 runs (spin-polarised): from 18 s (20 atoms, 6×6×6 k-mesh, 5 steps) to 6.8 min (40 atoms, 240 k-points, 4 steps) on 16 vCPUs, summing to 15 min.", "r²SCAN+U single point (40 atoms, 54 k-points, spin-polarised, light settings): 25 s on 16 vCPUs (Intel Xeon).", "r²SCAN+U single point with band energies, 3 runs (20 atoms, 8×8×8 k-mesh, spin-polarised): from 12 s (bands at 14 k-points) to 29 s (bands at 19 k-points) on 16 vCPUs, summing to 61 s.", "Together these used 6.7 vCPU-hours."]}}